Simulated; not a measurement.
{"subject": "Diffusion of one Fe adatom on bare CoSi₂(111), ending in a Si–Co–Si trilayer", "series": ["Adatoms on bare CoSi₂(111), ending in a Si–Co–Si trilayer, in which the adatom changes", "Fe adatoms on bare faces of compounds and semiconductors, in which the substrate changes"], "substrate": "The cell has Co₂₇Si₅₄ and one adatom, in 11.26 × 11.26 Å at 120°, and is 23.1 Å high. The slab was cut from the bulk crystal, with 3 Si–Co–Si trilayers. The lowest is held at the bulk's places. Its lattice constants are r²SCAN+rVV10's. The clean slab was relaxed in each semilocal method, also from one random shake, which found nothing lower by over 0.02 eV.", "method": {"r²SCAN+rVV10": "Plane-wave PAW in the DFT code, with a cutoff of 510 eV (the middle of a smooth one), 3 × 3 k-points centred on Γ, Gaussian smearing of 0.15 eV extrapolated to zero, and a dipole correction. Spin is collinear, with a free moment. Each site and saddle is converged to 0.03 eV/Å on DFT's own forces, and each saddle's DFT curvature along its path is negative or nearly zero, unless a doubt says otherwise. Forces had an SCF tolerance of 1e-6 eV an atom, which is looser than the default. Each energy had the default, and the program's search for lower electronic states.", "rev-vdW-DF2": "Converged in the same way in the same cell, with a cutoff of 420 eV. Its points began at r²SCAN+rVV10's, and it had no search of its own for other sites or paths.", "RPBE": "Converged in the same way in the same cell, with a cutoff of 420 eV. Its points began at r²SCAN+rVV10's, and it had no search of its own for other sites or paths.", "search": "The learned potential PET-OMat-S v1.0.0, corrected to this case's 13 r²SCAN+rVV10 points, proposed the structures. From 7 unlike places it found 2 sites and traced 2 paths between sites. Exchange with the surface's atoms isn't covered. Every energy here is DFT's, but which sites a saddle joins, and the stability of each point in other directions, rest on that corrected potential.", "left_out": "The energies have no zero-point or thermal part, and no spin–orbit coupling. The cell is neutral, and the surface has no defects but those named."}, "known_errors": ["Against 87 measured barriers on flat faces, mostly of metals, r²SCAN+rVV10's median error is 26% (0.08 eV), more often too high than too low, which misses our mark of 20%. Between cases that share an adatom or a substrate and differ by over 0.1 eV, it has the right order in 169 of 186 pairs, with a mean error of 47% of the mean difference. The measurements have errors too, and those of different laboratories sometimes differ severalfold. Only 9 of them aren't on metals (Ge(001), Si(001), TiO2(110), graphene), and there the median error is 31% (0.09 eV), or 26% in PBEsol.", "Against 26 measured adsorption energies of metal atoms, nearly all on metals, r²SCAN+rVV10's median error is 26% (0.53 eV; always guessing the measured median gives 15%), and it binds too strongly in 21. That misses our mark of 10%.", "A harder search from other starts, begun on another potential, was made for 19 random cases of this sort (4 slower ones, on the less symmetric faces above all, had not ended, and may do worse). It changed 1 of 18 barriers by over 0.03 eV (+0.12 eV), and 3 more had a value in only one of the searches. Rearranged structures are only met by chance, and it met one over 0.1 eV below the usual search's lowest in 4 of those cases. In one its lowest site was 0.1 eV (3%) lower.", "Thicker or wider slabs of this sort weren't tried with an adatom."], "meanings": "An adsorption energy is from the clean slab and the free atom, and is negative where the atom binds. A barrier for hopping is the highest saddle on the lowest route that was found from the adatom's lowest site to a copy of it, less that site's energy. A structure counts as rearranged, and not as a site, if an atom of the slab has left its place, or if the adatom lies over 2 Å below where it would touch the slab from above (by covalent radii).", "energies_eV": {"barrier for hopping, in the easiest direction": {"r²SCAN+rVV10": 1.748, "rev-vdW-DF2": 1.731, "RPBE": 1.698}, "adsorption energy": {"r²SCAN+rVV10": -5.553, "rev-vdW-DF2": -5.397, "RPBE": -4.829}}, "agreement_between_methods": ["The barrier for hopping spans 0.050 eV among these 3 methods, or 3% of their mean size.", "The adsorption energy spans 0.724 eV among these 3 methods, or 14% of their mean size.", "They agree on the sign of each energy that more than one of them gives."], "rates_per_second": {"about": "At 25, 100, 250 and 400 °C, for crossing one copy of that saddle from the site that its barrier counts from, by transition-state theory with no tunnelling or recrossing. Every method takes r²SCAN+rVV10's prefactors, which treat the adatom alone, on a held slab, as a quantum harmonic oscillator. The prefactors haven't been checked against measurements, and an error of 0.1 eV in a barrier changes a rate 49-fold at 25 °C and 5.6-fold at 400 °C.", "hopping, in the easiest direction": {"prefactor": "1.0e13, 9.8e12, 9.6e12, 9.5e12 (from vibrations of 6.1, 6.7 and 6.7 THz at the site, and 4.4 and 6.7 THz across the saddle)", "r²SCAN+rVV10": "2.8e-17, 2.4e-11, 1.4e-4, 7.8e-1", "rev-vdW-DF2": "5.5e-17, 4.1e-11, 2.0e-4, 1.0e0", "RPBE": "2.0e-16, 1.1e-10, 4.2e-4, 1.8e0", "fastest_over_slowest": "7, 4.7, 3, 2.4"}}, "routes_in_r²SCAN+rVV10": {"barrier for hopping, in the easiest direction": "Routes of this height span the whole plane. On the corrected potential one of them has 2 moves, of 2.3 and 2.3 Å, and advances by (-3.8, 0.0) Å."}, "sites_and_saddles_in_r²SCAN+rVV10": {"lowest site": {"nearest_neighbours_A": "1 Si at 2.35, 3 Si at 2.38, 3 Co at 2.48", "height_over_the_clean_slab's_outermost_atom_A": 0.72, "most_displaced_atom_of_the_slab": "Si, by 0.21 Å", "adatom's_Bader_charge_e": 0.36, "adatom's_Hirshfeld_moment_muB": 2.86, "cell's_moment_muB": 3.77, "change_in_the_work_function_eV": -0.3, "atoms_around_the_adatom_A": "Fe 0.00 0.00 0.00; Si 0.00 0.00 -2.35; Si 2.00 1.15 -0.56; Si -2.00 1.15 -0.56; Si 0.00 -2.31 -0.56; Co 0.00 2.10 -1.33; Co -1.82 -1.05 -1.33; Co 1.82 -1.05 -1.33"}, "saddle of the hop": {"energy_over_the_lowest_site_eV": 1.748, "nearest_neighbours_A": "1 Co at 2.22, 2 Si at 2.42", "height_over_the_clean_slab's_outermost_atom_A": 1.4, "most_displaced_atom_of_the_slab": "Si, by 0.06 Å", "adatom's_Bader_charge_e": 0.44, "adatom's_Hirshfeld_moment_muB": 3.34, "cell's_moment_muB": 4.49, "change_in_the_work_function_eV": -0.7, "adatom's_rough_share_of_the_motion_along_the_path": 0.93, "atoms_around_the_adatom_A": "Fe 0.00 0.00 0.00; Co -0.62 -0.36 -2.10; Si 1.32 -1.47 -1.40; Si -0.62 1.88 -1.40; Si -2.50 -1.44 -1.39; Si 1.27 0.74 -2.90; Co 3.15 -0.33 -2.08; Co 1.29 2.89 -2.08; Si -0.60 -2.52 -2.89; Si -2.48 0.74 -2.89; Si 3.19 1.84 -1.43"}, "other site 1": {"energy_over_the_lowest_site_eV": 1.649, "nearest_neighbours_A": "1 Co at 2.18", "height_over_the_clean_slab's_outermost_atom_A": 1.38, "most_displaced_atom_of_the_slab": "Co, by 0.13 Å", "adatom's_Bader_charge_e": 0.46, "adatom's_Hirshfeld_moment_muB": 3.26, "cell's_moment_muB": 4.54, "change_in_the_work_function_eV": -0.67, "atoms_around_the_adatom_A": "Fe 0.00 0.00 0.00; Co -0.01 -0.01 -2.18; Si -0.02 2.18 -1.36; Si 1.88 -1.11 -1.35; Si -1.89 -1.10 -1.35; Si 1.88 1.08 -2.88; Si -1.89 1.08 -2.88; Si -0.01 -2.19 -2.88"}}, "clean_surface": {"work_function_eV": {"r²SCAN+rVV10": 5.36, "rev-vdW-DF2": 5.28, "RPBE": 5.04}}, "free_atom": {"moment_muB": {"r²SCAN+rVV10": 4.0, "rev-vdW-DF2": 4.0, "RPBE": 4.0}}, "run_times": ["r²SCAN+rVV10 relaxation of a clean slab (81 atoms): 831 s on 16 vCPUs (AMD EPYC).", "search for sites and paths on the learned potential PET-OMat-S v1.0.0 (82 atoms): 51 s on 8 vCPUs (Intel Xeon).", "r²SCAN+rVV10 single points that steer the search in the DFT code, 4 runs (82 atoms): 16 to 29 s each on one H100.", "search for sites and paths on the learned potential PET-OMat-S v1.0.0, corrected to the DFT points so far, 2 runs (82 atoms): 117 to 149 s each on 8 vCPUs (AMD EPYC, Intel Xeon).", "r²SCAN+rVV10 points that settle a minimum, and its search for lower states, in the DFT code, 2 runs (82 atoms): 32 to 60 s each on one H100.", "r²SCAN+rVV10 points that settle a saddle, and its search for lower states, in the DFT code (82 atoms): 62 s on one H100.", "r²SCAN+rVV10 single point of a clean slab, with the search for lower states, in the DFT code (81 atoms): 349 s on 16 vCPUs (AMD EPYC).", "r²SCAN+rVV10 states of a free atom in the DFT code (1 atoms): 74 s on 8 vCPUs (AMD EPYC).", "r²SCAN+rVV10 single points for the adatom's vibrations in the DFT code, 2 runs (82 atoms): 47 to 50 s each on one H100.", "rev-vdW-DF2 relaxation of a clean slab, 2 runs (81 atoms): 42 to 301 s each on 16 vCPUs (AMD EPYC).", "rev-vdW-DF2 single point of a clean slab, with the search for lower states, in the DFT code (81 atoms): 312 s on 16 vCPUs (AMD EPYC).", "rev-vdW-DF2 states of a free atom in the DFT code (1 atoms): 234 s on 8 vCPUs (AMD EPYC).", "rev-vdW-DF2 points that settle a minimum, and its search for lower states, in the DFT code (82 atoms): 37 s on one H100.", "rev-vdW-DF2 points that settle a saddle, and its search for lower states, in the DFT code (82 atoms): 34 s on one H100.", "RPBE relaxation of a clean slab, 2 runs (81 atoms): 31 to 265 s each on 16 vCPUs (AMD EPYC, Intel Xeon).", "RPBE single point of a clean slab, with the search for lower states, in the DFT code (81 atoms): 216 s on 16 vCPUs (AMD EPYC).", "RPBE states of a free atom in the DFT code (1 atoms): 76 s on 8 vCPUs (AMD EPYC).", "RPBE points that settle a minimum, and its search for lower states, in the DFT code (82 atoms): 55 s on one H100.", "RPBE points that settle a saddle, and its search for lower states, in the DFT code (82 atoms): 44 s on one H100."]}